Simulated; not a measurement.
{"material": "amorphous In₅₈Sn₃₁Si₆W₅ oxide", "family": "amorphous oxide semiconductors", "design": {"base": "In", "second": "Si", "second_percent": 6, "third": "Sn", "third_percent": 31, "fourth": "W", "fourth_percent": 5}, "nominal_atomic_percent": {"In": 21.01, "O": 63.77, "Si": 2.17, "Sn": 11.23, "W": 1.81}, "method": "One cell of this glass, which learned potentials quenched from the melt and DFT then relaxed. One cell's values scatter about the glass's. Springs kept the hot anions from pairing. So fast a quench leaves more disorder than a real glass has, and the composition may really crystallise or unmix. VASP then calculated the cells in r²SCAN+rVV10 at one k-point, without spin. A cell counts as relaxed if no force is over 0.15 eV/Å. A learned potential proposes how the ions follow a strain or a field, and directions in which it slides are pinned. That can leave one cell's modulus a fifth too high. The moduli are Voigt's averages, an upper bound. Neighbours are counted within 1.32 times the cation's usual distance to its three nearest anions, and their means are over the cations. The mean bond length averages each kind of bond's median. The formation energy is from the elements' crystals and molecules, whose runs had their own cutoff and k-meshes, with no correction. The electrons' responses are plain r²SCAN's. ε∞ is from our DFT code, by perturbation theory on a 3×3×3 mesh, with the cells as VASP had relaxed them. The ions' part of κ is VASP's, with Born charges from a finite field at one k-point. The spectrum is VASP's, of independent electrons on a 3×3×3 mesh, with the empty bands raised by HSE06's shift. Tauc's line is fitted where α is 30,000 to 200,000 per cm, and no gap is given where it ends well below the cells' lowest transitions. The index is at 633 nm, from our DFT code's ε∞, with that spectrum's dispersion.", "check_against_measurements": {"summary": "Against measurements on dense films and bulk glasses of oxides and oxynitrides, this method's mean error, and its root-mean-square error in a change, were: density 1% low and 5% (45 cases); Young's modulus 18% low and 21% (29 cases); index 1% high and 3% (34 cases); dielectric constant κ 3% low and 37% (76 cases); Tauc gap 13% low and 23% (31 cases, and 1 with no value). Over amorphous materials of all sorts, they were 1% high and 2% for 50 bond lengths, and 1% high and 13% for 53 coordination numbers. No formation energy or thermal conductivity was compared. Those cases had ε∞ from VASP's finite field at one k-point, so the index and κ with our DFT code's ε∞ haven't been compared with measurements.", "properties": {"density": {"bar": "met", "least_change_taken_as_resolved": "12%"}, "Young's modulus": {"bar": "missed, with an error in a change of 21% (23% among films), against a bar of 11% and 64% for predicting no change", "least_change_taken_as_resolved": "26%"}, "refractive index": {"bar": "missed, with an error in a change of 4.1% among films, against a bar of 3.5% and 19% for predicting no change", "least_change_taken_as_resolved": "7%"}, "dielectric constant κ": {"bar": "missed, with an error in a change of 37% (45% among films), against a bar of 15% and 90% for predicting no change", "least_change_taken_as_resolved": "57%"}, "mean bond length": {"bar": "missed, with an error in a change of 2.7% among films, against a bar of 2% and 22% for predicting no change", "least_change_taken_as_resolved": "4%"}, "mean coordination number": {"bar": "missed, with an error in a change of 13% (15% among films), against a bar of 10% and 69% for predicting no change", "least_change_taken_as_resolved": "17%"}}}, "atoms_in_the_cell": {"In": 20, "O": 62, "Si": 2, "Sn": 11, "W": 2}, "density_g_per_cm3": 6.795, "youngs_modulus_gpa": 128.398, "mean_coordination": 5.657, "mean_bond_length_angstrom": 2.093, "formation_energy_ev_per_atom": -1.915, "static_dielectric_constant": 17.956, "refractive_index": 2.14, "tauc_gap_ev": 2.864, "bulk_modulus_gpa": 118.551, "shear_modulus_gpa": 48.654, "electronic_dielectric_constant": 4.361, "hse06_gap_between_levels_at_gamma_ev": 2.633, "failures": [], "structure_from_the_learned_potential": {"cubic_cell_side_angstrom": 10.729, "positions_angstrom": {"In": [[5.402, 5.408, 0.193], [4.928, 9.735, 6.546], [8.514, 2.519, 5.726], [8.082, 6.935, 5.682], [5.163, 1.004, 2.75], [1.974, 6.139, 1.589], [6.495, 4.412, 3.821], [8.873, 6.842, 10.293], [6.943, 4.266, 8.074], [2.251, 8.601, 5.557], [3.194, 9.531, 1.009], [10.513, 10.235, 10.61], [10.21, 10.529, 5.369], [6.281, 7.635, 8.625], [10.535, 4.189, 8.095], [4.335, 5.985, 6.451], [8.225, 9.963, 7.755], [5.576, 1.816, 10.263], [1.398, 0.758, 3.017], [10.329, 8.621, 2.732]], "O": [[10.243, 6.001, 8.926], [10.437, 4.298, 3.876], [10.062, 0.989, 3.608], [5.51, 0.452, 4.835], [2.003, 2.411, 1.736], [5.459, 6.017, 4.716], [10.266, 9.612, 7.186], [5.126, 2.668, 1.439], [0.487, 6.71, 3.129], [3.361, 4.785, 0.692], [6.511, 3.292, 6.046], [8.363, 7.749, 7.69], [8.798, 4.099, 7.03], [5.575, 5.599, 2.244], [3.12, 5.702, 8.405], [7.757, 2.709, 3.793], [7.68, 1.708, 0.496], [0.984, 9.595, 4.258], [1.913, 7.167, 10.46], [3.45, 7.682, 1.999], [5.17, 3.925, 9.369], [2.512, 4.976, 3.36], [2.505, 6.558, 5.553], [3.11, 9.448, 9.617], [6.358, 6.054, 7.179], [6.264, 9.713, 8.237], [4.296, 7.886, 7.544], [7.227, 0.344, 2.709], [0.269, 4.704, 1.229], [10.129, 8.448, 9.691], [1.069, 9.686, 1.508], [7.209, 2.249, 8.837], [9.22, 6.811, 1.627], [10.344, 6.68, 5.973], [1.708, 7.913, 7.773], [6.678, 8.58, 5.722], [4.641, 7.187, 10.019], [10.521, 1.794, 6.222], [1.052, 4.073, 6.284], [1.164, 0.871, 9.803], [2.083, 2.137, 7.47], [4.711, 2.962, 3.916], [8.971, 0.391, 9.347], [3.346, 0.111, 2.583], [5.406, 10.601, 0.683], [2.753, 10.193, 6.75], [4.154, 8.629, 4.722], [7.223, 8.167, 10.482], [9.039, 9.719, 1.395], [8.971, 8.901, 4.335], [6.346, 8.668, 2.819], [8.147, 0.39, 5.879], [4.642, 1.051, 7.406], [8.56, 3.958, 1.754], [7.243, 5.566, 9.833], [3.575, 1.851, 9.689], [2.093, 1.951, 4.764], [8.245, 5.717, 3.915], [1.459, 3.878, 9.425], [10.283, 1.478, 1.089], [9.68, 2.976, 9.704], [3.96, 3.873, 6.727]], "Si": [[8.483, 1.869, 9.788], [1.292, 2.437, 6.061]], "Sn": [[8.717, 1.763, 2.301], [3.287, 3.622, 8.632], [0.773, 2.721, 0.151], [2.7, 0.449, 8.484], [7.206, 9.916, 4.399], [4.821, 2.235, 5.842], [3.521, 3.608, 2.311], [7.077, 9.549, 1.113], [1.006, 5.535, 4.822], [4.888, 7.34, 3.344], [10.432, 7.682, 7.816]], "W": [[2.989, 7.445, 9.066], [9.603, 5.186, 2.475]]}}, "structure_relaxed_by_dft": {"cubic_cell_side_angstrom": 10.703, "positions_angstrom": {"In": [[5.391, 5.366, 0.188], [4.919, 9.727, 6.554], [8.491, 2.513, 5.7], [8.043, 6.873, 5.714], [5.168, 1.015, 2.739], [1.958, 6.11, 1.576], [6.463, 4.392, 3.805], [8.859, 6.806, 10.268], [6.935, 4.252, 8.049], [2.238, 8.587, 5.564], [3.206, 9.506, 1.016], [10.5, 10.221, 10.586], [10.175, 10.505, 5.345], [6.271, 7.627, 8.624], [10.511, 4.181, 8.055], [4.328, 5.966, 6.436], [8.207, 9.952, 7.742], [5.565, 1.786, 10.201], [1.41, 0.743, 3.015], [10.311, 8.594, 2.718]], "O": [[10.226, 5.983, 8.898], [10.412, 4.268, 3.866], [10.044, 1.014, 3.6], [5.492, 0.445, 4.838], [1.991, 2.399, 1.735], [5.466, 6.005, 4.711], [10.252, 9.596, 7.165], [5.128, 2.667, 1.411], [0.464, 6.671, 3.127], [3.348, 4.759, 0.667], [6.489, 3.281, 6.027], [8.343, 7.739, 7.694], [8.778, 4.125, 6.971], [5.562, 5.582, 2.234], [3.114, 5.69, 8.383], [7.72, 2.701, 3.771], [7.648, 1.701, 0.48], [0.982, 9.568, 4.241], [1.897, 7.142, 10.434], [3.428, 7.653, 2.002], [5.165, 3.902, 9.326], [2.516, 4.96, 3.352], [2.501, 6.543, 5.542], [3.11, 9.428, 9.598], [6.355, 6.047, 7.166], [6.247, 9.716, 8.256], [4.294, 7.872, 7.538], [7.211, 0.34, 2.71], [0.267, 4.692, 1.207], [10.104, 8.43, 9.681], [1.083, 9.667, 1.504], [7.203, 2.232, 8.779], [9.209, 6.81, 1.626], [10.313, 6.655, 5.962], [1.706, 7.905, 7.753], [6.664, 8.551, 5.737], [4.629, 7.167, 10.014], [10.491, 1.792, 6.215], [1.059, 4.064, 6.255], [1.149, 0.891, 9.772], [2.078, 2.138, 7.457], [4.694, 2.953, 3.9], [8.963, 0.39, 9.324], [3.359, 0.111, 2.59], [5.391, 10.563, 0.663], [2.748, 10.187, 6.743], [4.142, 8.605, 4.725], [7.207, 8.126, 10.482], [9.024, 9.719, 1.399], [8.951, 8.887, 4.318], [6.325, 8.642, 2.816], [8.115, 0.394, 5.865], [4.638, 1.07, 7.417], [8.548, 3.936, 1.735], [7.229, 5.535, 9.808], [3.556, 1.851, 9.689], [2.106, 1.924, 4.762], [8.226, 5.708, 3.895], [1.452, 3.879, 9.389], [10.243, 1.488, 1.067], [9.646, 2.991, 9.667], [3.939, 3.862, 6.701]], "Si": [[8.466, 1.868, 9.752], [1.292, 2.428, 6.049]], "Sn": [[8.691, 1.755, 2.286], [3.279, 3.618, 8.613], [0.755, 2.756, 0.159], [2.683, 0.459, 8.481], [7.183, 9.878, 4.399], [4.797, 2.226, 5.826], [3.513, 3.589, 2.291], [7.065, 9.526, 1.114], [1.006, 5.519, 4.809], [4.868, 7.321, 3.343], [10.408, 7.67, 7.802]], "W": [[2.988, 7.438, 9.049], [9.563, 5.18, 2.486]]}}, "run_times": ["r²SCAN response to a field in our DFT code, 4 runs (97 to 104 atoms): 27 to 38 s each on one H100."]}